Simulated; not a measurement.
{"formula": "MgZnIn2F6", "space_group": "Fm-3m", "property": "elastic stiffness", "method": {"name": "r²SCAN, from the stresses under strains of about 1% with the atoms relaxed, at 0 K", "program": "dft", "known_error": "In our tests of r²SCAN on semiconductors and insulators without moments, the bulk modulus was typically 6% from the measured one (167 crystals), and the shear modulus 4%, mostly too high (57)."}, "notes": ["The constants are the independent ones, in Voigt's notation.", "The first three moduli are a polycrystal's, as Hill's means of Reuss's and Voigt's bounds, and they give the sound speeds and the Debye temperature. The hydrostatic bulk modulus is a single crystal's, in the limit of zero pressure. The minimum conductivity is Cahill's estimate of what vibrations alone would carry in the same solid fully disordered, at high temperature, and isn't the crystal's.", "An elastically stable crystal can still have unstable vibrations.", "The remaining notes are on the crystal's structure and ground state.", "The gap of a halide in r²SCAN is typically 25 to 35% too narrow, by our tests."], "structure": {"cell": {"a": 8.188}, "sites": [["Mg", "4a", 0, 0, 0], ["Zn", "4b", 0.5, 0.5, 0.5], ["In", "8c", 0.25, 0.25, 0.25], ["F", "24e", 0.2475, 0, 0]], "relaxed_in": "r²SCAN", "starting_structure": "a calculated one from the Alexandria database"}, "values": {"bulk_modulus_GPa": 81.6, "shear_modulus_GPa": 33.4, "young_modulus_GPa": 88.3, "poisson_ratio": 0.32, "elastically_stable": true, "elastic_constants_GPa": {"C11": 121, "C12": 61.8, "C44": 36.2}, "density_g_per_cm3": 5.24, "hydrostatic_bulk_modulus_GPa": 81.6, "bulk_modulus_bounds_GPa": [81.6, 81.6], "shear_modulus_bounds_GPa": [33.3, 33.6], "universal_anisotropy_index": 0.04, "bulk_over_shear_modulus": 2.44, "young_moduli_along_x_y_z_GPa": [79.3, 79.3, 79.3], "linear_compressibilities_along_x_y_z_per_TPa": [4.09, 4.09, 4.09], "longitudinal_sound_speed_km_per_s": 4.91, "transverse_sound_speed_km_per_s": 2.53, "mean_sound_speed_km_per_s": 2.83, "debye_temperature_K": 352, "minimum_lattice_thermal_conductivity_W_per_m_K": 0.97}, "ground_state": {"method": "r²SCAN", "program": "dft", "energy_above_hull_meV_per_atom": 83, "magnetic_order": "none"}, "run_times": {"this_property": ["r²SCAN relaxation in a fixed cell for the elastic constants, 2 runs (10 atoms, 5×5×5 k-mesh): 11 s (3 steps) and 17 s (4 steps) on 4 vCPUs (AMD EPYC)."]}}